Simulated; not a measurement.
{"formula": "Pd12CuGa3", "space_group": "P4/mmm", "property": "optical response and colour of a metal", "method": {"name": "r²SCAN", "program": "dft", "known_error": "In our tests on 21 metals, its reflectance near 633 nm missed the measured one by 4 percentage points in the median, but by 19 to 28 in copper, TiN and AuAl₂, and in an earlier test by 38 in VN."}, "notes": ["The spectrum is that of independent particles, without local fields or spin–orbit coupling. The free electrons' damping isn't calculated, but taken as 0.1 eV. The transitions between bands are smeared by 0.1 eV, and their lifetimes, which would smooth peaks and dips, are left out.", "A reflectance is a flat surface's at normal incidence, and the colour is that of its mirror reflection in daylight. They and ε are means over polarisations. The film is free-standing and has that mean ε, and the sunlight is AM1.5G. The sphere is far smaller than the wavelength, and a value for a range is a mean over photon energy.", "The lowest plasmon is taken as the first energy at which ε₁ rises through zero with an ε₂ under 2, or under 5 if that zero is sharp."], "structure": {"cell": {"a": 3.913, "c": 15.187}, "sites": [["Pd", "1a", 0, 0, 0], ["Pd", "1b", 0, 0, 0.5], ["Pd", "2g", 0, 0, 0.2474], ["Pd", "4i", 0, 0.5, 0.1234], ["Pd", "4i", 0, 0.5, 0.3733], ["Cu", "1c", 0.5, 0.5, 0], ["Ga", "1d", 0.5, 0.5, 0.5], ["Ga", "2h", 0.5, 0.5, 0.2496]], "relaxed_in": "r²SCAN", "starting_structure": "a calculated one from the Alexandria database"}, "values": {"unscreened_plasma_energy_of_free_electrons_eV": 3.7, "least_unscreened_plasma_energy_over_polarisations_eV": 3.45, "polarisation_of_plasmon_and_onset": "none, as they are those of the mean ε", "lowest_plasmon_eV": null, "interband_onset_eV": null, "reflectance_percent": {"450 nm": 59, "550 nm": 61, "633 nm": 63, "650 nm": 64}, "permittivity_at_633_nm": {"ε1": -8.3, "ε2": 22}, "interband_ε2": {"0.5 eV": 133, "0.75 eV": 86, "1 eV": 44, "1.25 eV": 29, "1.5 eV": 23, "2 eV": 21, "3 eV": 12, "5 eV": 6.5}, "plasmonic_quality_−ε1/ε2_at_633_nm": 0.38, "colour_CIELAB": {"L*": 82, "a*": 1, "b*": 3, "C*": 3}, "sunlight_absorbed_by_an_opaque_piece_percent": 34, "daylight_through_a_10_nm_film_percent": 22, "width_of_hyperbolic_range_eV": 0.0, "absorption_of_a_small_sphere_in_water_um2_per_um3": {"400 to 700 nm": 16, "700 to 1350 nm": 4.5}, "mean_interband_ε2_from_800_to_2500_nm": 57}, "ground_state": {"method": "r²SCAN", "program": "dft", "energy_above_hull_meV_per_atom": 61, "magnetic_order": "none"}, "notes_on_the_results": {"notes": ["The free electrons' plasma energy is 3.70 eV (3.8 across c and 3.4 along c). The mean ε₁ first rises through zero at 8.03 eV, but with an ε₂ of 3.0 that is too damped to count as a plasmon. With such a loss a zero counts only if its width is under a fifth of its energy, and this one's width is more than that energy. The mean ε has no plasmon up to 24 eV.", "The mean ε₂ of the transitions between bands is already over 1 at 0.3 eV, the lowest energy that is looked at, so no onset is given.", "The absorption of a small sphere of it in water has no strong, clear peak between 0.5 and 5 eV, but rises to 79 μm² per μm³ by 5 eV. The sphere's plasmon needs ε₁ near −3.5 and a small ε₂.", "From 7.19 eV to 7.38 eV, ε₁ is negative for one polarisation and positive for another. But to count as hyperbolic it has to be larger in size than ε₂ in both, and no such range is 0.05 eV wide. Within that stretch it comes nearest at 7.28 eV, where ε is 0.04 + 3.5i across c and −0.20 + 3.5i along c."]}, "run_times": {"this_property": ["r²SCAN single point with independent-particle optics (16 atoms, 256 k-points, 128-point k-mesh for the optics, 271 bands, k·p interpolation between the k-points): 7.3 min on 4 vCPUs (Intel Xeon)."]}}